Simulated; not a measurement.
{"material": "amorphous SiO₂/largely crystalline HfO₂ with an oxide layer of 50% P and 50% Yb, at 3.6×10¹⁴ cations/cm²", "family": "thinner and thicker dipole layers between amorphous silica and largely crystalline hafnia", "design": {"dopant": "P", "codopant": "Yb", "share": 50, "cations": 4}, "added_cations_1e14_per_cm2": {"P": 1.81, "Yb": 1.81}, "method": "Learned potentials made this structure. NEP89 quenched the two films, and PET-MAD relaxed them, and then, with every mass set to 25 u, melted the middle of the stack at 5000 K, held it at 3200 K for 4.5 ps, cooled it to 1400 K in 9 ps and then to 100 K, and relaxed it. r²SCAN in VASP at 420 eV (PAW, Γ point, dipole correction) then relaxed it for up to 12 steps, towards 0.12 eV/Å. Atoms tagged 0 stayed where the potentials put them, and those tagged 2 moved as one body. A threshold shift is the vacuum step of a blank, which is the same stack with a layer of HfO₂, less this stack's. The learned potential is poor for open 4f shells, so it melted Lu in place of Yb, and only the DFT relaxation tells the two apart. There Yb is trivalent, with its 4f electrons held in the core, so their levels are left out of the gap. In trials with P alone, at eight cations a cell, no chain of bonds joined the silica to the hafnia in 3 of 16 cells. The shift of such a cell is that of two separate faces with the oxide between them, and not of a bonded gate stack. Our DFT code has no PAW file of Eu, Gd or Yb with 4f in the core, so VASP calculated these cells. The undoped ones are our DFT code's. The blank's layer has as many cations as this one. What HSE06 adds to the blank is taken from a blank with eight. No cell was tested for whether bonds still join the silica to the hafnia.", "check_against_measurements": "At this dose the method failed its check. With La, Al and Y, mean shifts from the blank were 0.165 V off, where predicting no shift gives 0.166, though the three came out in the measured order. From the stack with no layer, which wasn't the check's zero, they were 0.05 V off. The measured values were interpolated or scaled from other doses, and the other elements and quantities are unchecked at this one. No measured shift was compared for P. No measured shift was compared for Yb.", "limits": "There is no silicon channel, gate metal or fixed charge, and the layer was put at the interface by hand. The potentials have no explicit long-range electrostatics. PET-MAD's energies favour large dipoles more than r²SCAN's do, so it probably exaggerates differences between layers. The slab's free faces can set its gap. The melt's height is fixed by an assumed volume for each oxide, which the added thickness mostly repeats.", "note": "This is one small glass. Its step scatters from glass to glass by 0.6 to 1.2 V, depending on the layer, so only the mean of many is a prediction. A state's shares are of its weight inside VASP's PAW spheres, and another division would give other shares.", "zero_of_the_shifts": "The blank only adds HfO₂ to HfO₂, which should shift nothing, yet its vacuum step lies 0.21 ± 0.05 V from that of the stack with no layer, for an unknown cause. So the zero of these shifts is unsure by about that much, and those from the blank were mostly more negative than the measured ones. This layer's mean shift is negative from the blank and positive from the stack with no layer, so the calculation doesn't show which way it moves a threshold.", "threshold_shift_of_all_cells_V": {"mean": -0.205, "standard_error": 0.078, "cells": 126, "mean_from_the_stack_with_no_layer": 0.014}, "r2SCAN": {"vacuum_step_hafnia_less_silica_eV": 0.189, "slab_gap_eV": 3.985, "highest_filled_state_shares": {"O": 0.95, "Si": 0.0, "Hf": 0.05, "Yb": 0.0, "P": 0.0}, "lowest_empty_state_shares": {"O": 0.55, "Si": 0.36, "Hf": 0.08, "Yb": 0.01, "P": 0.0}, "threshold_shift_V": -0.48, "largest_force_left_eV_per_angstrom": 0.181, "dopants": {"P": {"effective_coordination_number": 3.95, "oxygen_bond_angstrom": 1.529, "share_of_its_oxygens_on_Si": 0.25, "share_of_its_oxygens_on_Hf": 0.62}, "Yb": {"effective_coordination_number": 5.26, "oxygen_bond_angstrom": 2.219, "share_of_its_oxygens_on_Si": 0.18, "share_of_its_oxygens_on_Hf": 0.73}}, "Si_O_Si_bridges": 42, "oxygens_on_one_Si": 11, "O_O_bonds": 0}, "structure_from_the_learned_potentials": {"cell_angstrom": [10.5, 10.5, 28.0], "elements": "O O O O Si O O Si O Si O Si O O O O O Si Si O O Si Si Si O Si O O O Si O O O Si Si O O O Si O Si O O Si O Si O O Si O O O O O Si O O O O O O Si O Si Si O O O Si O O Si O O Hf O O O O O Hf O Hf Hf O O O Hf Hf O Hf Hf O O Hf Hf O O O O O O O O O Hf O O Hf Hf O O O O O O O Hf O O O Hf Hf Hf O Hf Hf O O O Hf O O O Hf O O O Hf O Hf O Hf O O O Yb P Yb O O O O P O O", "tags": "111010101100111010101010011111110101000001110000000000011001110011110001112212122212112122222111111122121221212212112121112111222212211221112122111111111111", "positions_angstrom": [[9.039, 3.808, 16.74], [7.452, 8.035, 9.743], [5.973, 8.222, 16.869], [5.884, 2.443, 5.533], [8.088, 0.861, 13.904], [0.564, 1.267, 5.448], [6.593, 3.292, 11.156], [8.22, 1.629, 8.333], [9.097, 6.098, 9.273], [2.767, 5.759, 10.127], [4.979, 0.571, 7.299], [3.121, 4.092, 7.716], [6.196, 8.01, 12.126], [0.945, 2.348, 10.078], [8.779, 8.801, 11.76], [8.508, 2.124, 5.294], [10.497, 6.89, 11.499], [9.2, 8.319, 5.91], [1.4, 8.179, 9.013], [8.0, 7.351, 5.304], [5.771, 0.967, 10.134], [5.835, 0.018, 8.552], [7.57, 7.774, 11.373], [1.862, 1.843, 8.81], [3.276, 1.653, 5.664], [4.118, 7.995, 9.056], [8.336, 1.863, 9.909], [3.507, 4.832, 9.06], [6.549, 2.786, 16.41], [8.215, 2.545, 16.177], [10.003, 4.318, 11.076], [0.134, 8.814, 9.764], [7.012, 6.582, 7.582], [9.448, 5.814, 10.853], [3.934, 6.487, 6.203], [2.818, 8.905, 9.37], [9.583, 1.3, 7.53], [5.411, 6.386, 5.509], [4.66, 1.943, 6.483], [0.157, 7.94, 5.261], [6.974, 6.236, 5.98], [9.438, 0.057, 14.048], [3.284, 1.538, 9.602], [7.152, 1.767, 10.979], [1.915, 0.639, 7.719], [9.534, 1.0, 5.927], [1.792, 3.168, 7.848], [2.84, 7.321, 5.344], [8.152, 7.243, 8.542], [7.395, 0.229, 8.145], [2.162, 9.77, 5.458], [4.149, 7.168, 7.645], [7.429, 4.682, 5.662], [3.195, 5.057, 6.428], [1.643, 8.293, 5.841], [3.742, 10.492, 11.812], [4.022, 6.913, 10.348], [9.048, 9.944, 5.659], [7.467, 2.858, 7.575], [8.035, 6.209, 11.595], [2.1, 4.707, 11.141], [4.133, 1.203, 10.911], [4.41, 3.12, 7.572], [1.981, 0.748, 6.073], [0.932, 3.526, 11.286], [7.546, 1.069, 12.322], [5.313, 9.09, 9.002], [1.163, 2.888, 12.718], [7.337, 3.072, 5.967], [9.196, 7.953, 7.513], [1.437, 8.235, 7.438], [10.338, 8.518, 11.374], [4.64, 10.439, 16.895], [6.835, 0.11, 14.606], [2.136, 0.52, 22.311], [0.383, 6.918, 22.735], [1.949, 10.253, 17.482], [2.139, 9.766, 20.727], [7.289, 8.826, 19.046], [5.637, 9.774, 20.723], [9.135, 0.521, 22.309], [5.636, 7.247, 20.924], [9.41, 4.578, 18.534], [5.636, 0.523, 22.307], [7.492, 3.282, 19.101], [0.912, 8.395, 18.994], [5.636, 1.997, 20.917], [2.293, 6.66, 14.868], [7.387, 8.36, 21.207], [7.387, 4.478, 22.68], [5.636, 5.773, 22.312], [0.388, 3.106, 21.209], [3.887, 4.477, 22.684], [2.703, 6.825, 16.811], [5.47, 9.531, 15.448], [2.491, 9.561, 13.257], [3.682, 3.236, 15.179], [3.911, 8.167, 19.093], [5.938, 3.518, 13.553], [5.224, 4.722, 17.501], [0.386, 4.476, 22.68], [9.137, 7.242, 20.914], [0.576, 5.721, 18.494], [7.389, 6.92, 22.734], [8.127, 6.05, 18.338], [7.387, 3.11, 21.206], [2.136, 7.239, 20.921], [0.882, 9.412, 12.14], [3.885, 8.358, 21.211], [5.44, 9.482, 18.551], [7.386, 9.728, 22.682], [0.385, 9.726, 22.678], [6.412, 0.825, 18.566], [2.136, 1.989, 20.919], [4.315, 8.731, 14.062], [3.722, 2.564, 18.868], [3.884, 6.919, 22.739], [6.498, 6.318, 17.397], [9.137, 1.992, 20.919], [8.732, 1.197, 16.87], [0.42, 3.082, 19.078], [2.17, 6.782, 18.642], [3.886, 3.109, 21.209], [5.343, 4.298, 15.409], [2.052, 0.729, 14.252], [1.815, 1.914, 18.333], [2.136, 5.769, 22.312], [5.636, 4.525, 20.725], [3.886, 1.669, 22.735], [3.888, 9.727, 22.684], [4.597, 6.962, 12.775], [7.385, 1.67, 22.732], [9.134, 9.77, 20.724], [1.414, 4.94, 14.783], [5.762, 2.728, 18.339], [9.137, 4.519, 20.723], [0.386, 1.667, 22.738], [6.773, 5.736, 15.612], [1.854, 2.956, 14.66], [0.336, 0.444, 19.096], [9.136, 5.772, 22.306], [1.251, 2.151, 16.445], [0.387, 8.355, 21.206], [2.138, 4.518, 20.728], [1.603, 6.608, 9.404], [4.366, 2.571, 11.806], [8.486, 0.155, 18.695], [0.727, 9.725, 18.225], [0.424, 10.434, 15.454], [2.691, 7.311, 12.787], [1.466, 8.578, 14.812], [4.925, 5.053, 11.856], [8.315, 2.354, 14.55], [5.435, 3.672, 12.154], [4.269, 5.947, 14.483], [10.041, 9.46, 17.296]]}, "structure_after_r2SCAN": {"cell_angstrom": [10.5, 10.5, 28.0], "elements": "O O O O Si O O Si O Si O Si O O O O O Si Si O O Si Si Si O Si O O O Si O O O Si Si O O O Si O Si O O Si O Si O O Si O O O O O Si O O O O O O Si O Si Si O O O Si O O Si O O Hf O O O O O Hf O Hf Hf O O O Hf Hf O Hf Hf O O Hf Hf O O O O O O O O O Hf O O Hf Hf O O O O O O O Hf O O O Hf Hf Hf O Hf Hf O O O Hf O O O Hf O O O Hf O Hf O Hf O O O Yb P Yb O O O O P O O", "tags": "111010101100111010101010011111110101000001110000000000011001110011110001112212122212112122222111111122121221212212112121112111222212211221112122111111111111", "positions_angstrom": [[8.873, 3.8, 16.606], [7.425, 8.025, 9.732], [5.745, 8.238, 16.722], [5.884, 2.443, 5.533], [7.999, 0.808, 13.845], [0.564, 1.267, 5.448], [6.568, 3.302, 11.136], [8.22, 1.629, 8.333], [9.086, 6.088, 9.258], [2.753, 5.742, 10.14], [4.979, 0.571, 7.299], [3.121, 4.092, 7.716], [6.132, 7.964, 12.097], [0.905, 2.32, 10.045], [8.724, 8.763, 11.755], [8.508, 2.124, 5.294], [10.452, 6.871, 11.5], [9.2, 8.319, 5.91], [1.375, 8.16, 9.015], [8.0, 7.351, 5.304], [5.752, 0.977, 10.1], [5.835, 0.018, 8.552], [7.516, 7.739, 11.364], [1.862, 1.843, 8.81], [3.276, 1.653, 5.664], [4.099, 7.993, 9.058], [8.322, 1.876, 9.904], [3.5, 4.83, 9.06], [6.398, 2.755, 16.306], [8.066, 2.518, 16.076], [9.967, 4.293, 11.037], [0.072, 8.763, 9.727], [7.012, 6.582, 7.582], [9.412, 5.79, 10.844], [3.934, 6.487, 6.203], [2.788, 8.894, 9.379], [9.583, 1.3, 7.53], [5.411, 6.386, 5.509], [4.66, 1.943, 6.483], [0.157, 7.94, 5.261], [6.974, 6.236, 5.98], [9.366, 0.026, 13.961], [3.282, 1.565, 9.595], [7.12, 1.778, 10.954], [1.915, 0.639, 7.719], [9.534, 1.0, 5.927], [1.792, 3.168, 7.848], [2.84, 7.321, 5.344], [8.152, 7.243, 8.542], [7.395, 0.229, 8.145], [2.162, 9.77, 5.458], [4.149, 7.168, 7.645], [7.429, 4.682, 5.662], [3.195, 5.057, 6.428], [1.643, 8.293, 5.841], [3.71, 10.476, 11.769], [4.01, 6.905, 10.332], [9.048, 9.944, 5.659], [7.467, 2.858, 7.575], [7.99, 6.174, 11.568], [2.063, 4.663, 11.113], [4.119, 1.204, 10.903], [4.41, 3.12, 7.572], [1.981, 0.748, 6.073], [0.886, 3.491, 11.256], [7.452, 1.016, 12.27], [5.284, 9.1, 8.992], [1.099, 2.819, 12.669], [7.337, 3.072, 5.967], [9.196, 7.953, 7.513], [1.437, 8.235, 7.438], [10.277, 8.498, 11.348], [4.443, 10.469, 16.792], [6.753, 0.051, 14.546], [1.929, 0.435, 22.142], [0.177, 6.834, 22.566], [1.766, 10.175, 17.377], [1.933, 9.682, 20.557], [7.051, 8.702, 18.872], [5.43, 9.689, 20.554], [8.928, 0.436, 22.14], [5.43, 7.162, 20.755], [9.205, 4.518, 18.412], [5.429, 0.439, 22.138], [7.307, 3.205, 18.95], [0.712, 8.309, 18.844], [5.429, 1.912, 20.748], [2.166, 6.595, 14.754], [7.18, 8.276, 21.038], [7.18, 4.394, 22.511], [5.429, 5.688, 22.142], [0.181, 3.022, 21.04], [3.681, 4.393, 22.514], [2.494, 6.717, 16.699], [5.302, 9.578, 15.355], [2.423, 9.529, 13.176], [3.605, 3.195, 15.07], [3.72, 8.096, 18.934], [5.906, 3.576, 13.531], [5.071, 4.707, 17.412], [0.179, 4.392, 22.511], [8.93, 7.157, 20.745], [0.367, 5.663, 18.392], [7.182, 6.836, 22.564], [7.943, 5.997, 18.226], [7.18, 3.026, 21.037], [1.929, 7.154, 20.751], [0.83, 9.43, 12.053], [3.678, 8.274, 21.041], [5.221, 9.444, 18.414], [7.18, 9.644, 22.512], [0.178, 9.641, 22.508], [6.248, 0.752, 18.439], [1.93, 1.905, 20.75], [4.216, 8.706, 13.965], [3.534, 2.49, 18.735], [3.677, 6.834, 22.57], [6.303, 6.358, 17.37], [8.931, 1.908, 20.75], [8.581, 1.178, 16.787], [0.222, 3.006, 18.92], [1.969, 6.682, 18.533], [3.679, 3.025, 21.039], [5.221, 4.318, 15.372], [1.988, 0.676, 14.172], [1.629, 1.831, 18.244], [1.929, 5.685, 22.143], [5.429, 4.44, 20.556], [3.679, 1.585, 22.566], [3.681, 9.643, 22.515], [4.518, 6.947, 12.738], [7.178, 1.586, 22.563], [8.927, 9.685, 20.554], [1.322, 4.872, 14.647], [5.591, 2.639, 18.214], [8.93, 4.434, 20.553], [0.179, 1.583, 22.569], [6.589, 5.788, 15.583], [1.779, 2.899, 14.6], [0.127, 0.356, 18.963], [8.929, 5.688, 22.137], [1.128, 2.088, 16.344], [0.18, 8.271, 21.037], [1.932, 4.434, 20.558], [1.593, 6.592, 9.4], [4.369, 2.555, 11.805], [8.297, 0.066, 18.551], [0.536, 9.644, 18.099], [0.357, 10.38, 15.357], [2.623, 7.282, 12.669], [1.386, 8.54, 14.69], [4.866, 5.041, 11.806], [8.195, 2.312, 14.455], [5.412, 3.685, 12.134], [4.126, 5.915, 14.406], [9.868, 9.391, 17.148]]}, "run_times": ["melt and quench of 2 cells with the learned potential PET-MAD, 64 runs (156 atoms): 1,892 to 5,159 s each on 4 vCPUs (AMD EPYC, Intel Xeon).", "r²SCAN relaxation in VASP, 128 runs (156 atoms): 728 to 9,802 s each on 16 vCPUs (AMD EPYC, Intel Xeon).", "HSE06 single point in VASP, 4 runs (156 atoms): 1,035 to 1,265 s each on 16 vCPUs (AMD EPYC, Intel Xeon)."]}